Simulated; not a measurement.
{"formula": "Cs3Ca2US6", "space_group": "C2/m", "property": "electric field gradients and quadrupole couplings", "method": {"name": "r²SCAN+rVV10", "program": "dft", "known_error": "In our tests on 74 crystals, none a known magnet or with a U, 83 quadrupole couplings lay typically 10% from the measured ones, but small ones can be far off, and in four salts with nearly degenerate d orbitals Fe's Mössbauer splittings were mostly 1.6 to 3 times too large."}, "notes": ["The gradients are for atoms at rest. Vzz is the tensor's principal value of largest size. A coupling is the size of eQVzz/h, for the isotope's tabulated quadrupole moment Q (Stone, IAEA, INDC(NDS)-0833, 2021). A site's number counts its element's sites in the structure's order.", "Spin–orbit coupling is left out, which can move the gradients at and beside U. In our tests it moved some heavy elements' by next to nothing, and Bi's in Bi₂Se₃ by over half.", "The gradients are those of the magnetic state, whose order, uneven filling of the orbitals or slight distortion can give a site a gradient or an asymmetry that the structure's symmetry forbids. Where it makes a site's atoms differ, the largest is given. An NQR line leaves out the hyperfine field of that order, which would split it.", "The remaining notes are on the crystal's structure and ground state.", "A partly filled 5f shell has several states in r²SCAN, and a calculation can end in one that is up to 0.1 eV per atom above the lowest, with another gap and another ranking of the magnetic orders.", "The ground state's moments on uranium are the spins alone, without the orbital moments that spin–orbit coupling brings. The real moments on uranium, and their order, may be quite different, or they may vanish.", "r²SCAN puts the filled 5f levels of uranium too high and the empty ones too low, so the real gap may be much wider than r²SCAN's.", "With spin–orbit coupling a gap in r²SCAN+rVV10 is usually too narrow, so it needn't be nearer the real one than the gap without.", "r²SCAN+rVV10 can choose the wrong magnetic order, or give one to a crystal that really has none."], "caution": "The crystal's structure or ground state is in some doubt; see the notes after the results.", "values": {"sites": {"Cs1": {"Vzz_1e21_V_per_m2": -18.0, "asymmetry": 0.03, "isotope": "133Cs", "quadrupole_coupling_size_MHz": 1.49, "highest_NQR_line_MHz": 0.32}, "Cs2": {"Vzz_1e21_V_per_m2": -17.1, "asymmetry": 0.05, "isotope": "133Cs", "quadrupole_coupling_size_MHz": 1.42, "highest_NQR_line_MHz": 0.304}, "Ca": {"Vzz_1e21_V_per_m2": 1.11, "asymmetry": 0.21, "isotope": "43Ca", "quadrupole_coupling_size_MHz": 1.1, "highest_NQR_line_MHz": 0.234}, "U": {"Vzz_1e21_V_per_m2": null}, "S1": {"Vzz_1e21_V_per_m2": 0.7, "asymmetry": 0.04, "Vzz_axis": "towards a neighbouring U", "isotope": "33S", "quadrupole_coupling_size_MHz": 1.18, "highest_NQR_line_MHz": 0.591}, "S2": {"Vzz_1e21_V_per_m2": 0.71, "asymmetry": 0.38, "Vzz_axis": "towards a neighbouring U", "isotope": "33S", "quadrupole_coupling_size_MHz": 1.19, "highest_NQR_line_MHz": 0.611}}}, "structure": {"cell": {"a": 7.12, "b": 12.319, "c": 8.322, "beta": 106.44}, "sites": [["Cs", "2a", 0, 0, 0], ["Cs", "4g", 0, 0.3255, 0], ["Ca", "4h", 0, 0.166, 0.5], ["U", "2d", 0, 0.5, 0.5], ["S", "4i", 0.2524, 0, 0.6861], ["S", "8j", 0.216, 0.3448, 0.682]], "relaxed_in": "r²SCAN+rVV10", "starting_structure": "a calculated one from the Alexandria database"}, "ground_state": {"method": "r²SCAN+rVV10", "program": "dft", "energy_above_hull_meV_per_atom": 0, "magnetic_order": "ferromagnetic", "kind_of_order_is_decided_in_this_method": false}, "notes_on_the_results": {"notes": ["In 10²¹ V/m², Vzz comes out as +8.73 (asymmetry 0.22) at U. That isn't given as a value, since the f shell may be partly filled, and this calculation can't be relied on for which of its orbitals are filled.", "By Löwdin's projections, S1's p orbital along the axis of Vzz holds 1.51 electrons, and the two across it 1.59 each on average; S2's p orbital along the axis of Vzz holds 1.51 electrons, and the two across it 1.59 each on average. These counts move charge from anions to cations, so they compare only between sites with like neighbours, and to about 0.03 electron. In our tests an imbalance of under 0.2 electron followed the gradient poorly.", "The remaining notes are on the crystal's structure and ground state.", "The magnetic order is undecided, since the lowest states are too close to rank with confidence. The spins lie 7.1 Å or more apart and hardly couple, so they would be paramagnetic at all but the lowest temperatures."]}, "run_times": {"this_property": ["r²SCAN+rVV10 single point with electric field gradients (12 atoms, 144 k-points, spin-polarised): 28 s on 16 vCPUs (AMD EPYC).", "r²SCAN+rVV10 single point (12 atoms, 144 k-points, spin-polarised): 29 s on 16 vCPUs (AMD EPYC).", "Together these used 15 vCPU-minutes."]}}